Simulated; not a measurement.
{"formula": "Y4Ag2GaAl", "space_group": "R-3m", "property": "Bader charges", "method": {"name": "r²SCAN, with Bader's analysis of the density", "program": "our DFT code", "known_error": "In our tests on over 100 crystals, our DFT code's and VASP's mean charges of an element differed by 0.01 e in the median, and by about 0.3 e at most, in perchlorates, where our DFT code's match a calculation with all the electrons."}, "notes": ["A Bader charge is not an oxidation state: in a salt it's usually smaller, and in an alloy it also counts how the atoms share the space.", "Our own script averages the atoms' charges, and gives any maximum of the density on a bond between two like atoms of a non-metal or metalloid to those atoms.", "Electrons between the atoms, as in an electride, count as an atom's unless the density has a maximum there."], "structure": {"cell": {"a": 5.12, "c": 25.112}, "sites": [["Y", "6c", 0, 0, 0.1227], ["Y", "6c", 0, 0, 0.3732], ["Ag", "6c", 0, 0, 0.2446], ["Ga", "3a", 0, 0, 0], ["Al", "3b", 0, 0, 0.5]], "relaxed_in": "r²SCAN", "starting_structure": "a calculated one from the Alexandria database"}, "values": {"mean_charges_e": {"Y": 1.55, "Ag": -1.41, "Ga": -1.88, "Al": -1.49}, "mean_basin_volumes_Å3": {"Y": 17.3, "Ag": 29.1, "Ga": 32.0, "Al": 30.6}}, "ground_state": {"method": "r²SCAN", "program": "our DFT code", "energy_above_hull_meV_per_atom": 16, "magnetic_order": "none"}, "run_times": {"this_property": ["Our DFT code, r²SCAN single point with Bader charges (8 atoms, 500 k-points): 20 s on 4 vCPUs (AMD EPYC)."]}}